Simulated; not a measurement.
{"formula": "CsCaCuF6", "space_group": "Imma", "property": "Bader charges", "method": {"name": "r²SCAN, with Bader's analysis of the density", "program": "our DFT code", "known_error": "In our tests on over 100 crystals, our DFT code's and VASP's mean charges of an element differed by 0.01 e in the median, and by about 0.3 e at most, in perchlorates, where our DFT code's match a calculation with all the electrons."}, "notes": ["Sites are numbered by element in the order of the structure's list, and are given only where an element's atoms differ by 0.05 e or more.", "A Bader charge is not an oxidation state: in a salt it's usually smaller, and in an alloy it also counts how the atoms share the space.", "Our own script averages the atoms' charges, and gives any maximum of the density on a bond between two like atoms of a non-metal or metalloid to those atoms.", "The remaining notes are on the crystal's structure and ground state.", "r²SCAN can choose the wrong magnetic order, or give one to a crystal that really has none."], "caution": "The crystal's structure or ground state is in some doubt; see the notes after the results.", "structure": {"cell": {"a": 7.486, "b": 7.795, "c": 10.149}, "sites": [["Cs", "4e", 0, 0.25, 0.6026], ["Ca", "4a", 0, 0, 0], ["Cu", "4c", 0.25, 0.25, 0.25], ["F", "4e", 0, 0.25, 0.2358], ["F", "4e", 0, 0.25, 0.8996], ["F", "16j", 0.2517, 0.0799, 0.1191]], "relaxed_in": "r²SCAN", "starting_structure": "a calculated one from the Alexandria database"}, "values": {"mean_charges_e": {"Cs": 0.94, "Ca": 1.69, "Cu": 1.76, "F": -0.73}, "charges_of_unlike_sites_e": {"F1": -0.67, "F2": -0.85, "F3": -0.72}, "mean_basin_volumes_Å3": {"Cs": 36.8, "Ca": 12.0, "Cu": 6.9, "F": 15.4}}, "ground_state": {"method": "r²SCAN", "program": "our DFT code", "energy_above_hull_meV_per_atom": 5, "magnetic_order": "antiferromagnetic"}, "notes_on_the_results": {"notes": ["The remaining notes are on the crystal's structure and ground state.", "Without a U, the gap in r²SCAN of a compound with moments on an open d shell can be several times too narrow."]}, "run_times": {"this_property": ["Our DFT code, r²SCAN single point with Bader charges (18 atoms, 5×5×5 k-mesh, spin-polarised): 43 s on 16 vCPUs (Intel Xeon)."]}}